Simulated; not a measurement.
{"formula": "Cu2SnS3", "space_group": "Cc", "property": "shifts of the vibrations at Γ with pressure", "method": {"name": "harmonic modes at Γ, from force constants by perturbation theory in r²SCAN, in cells with 2% less and more volume, with the shape and atoms relaxed", "program": "The DFT code, with our own scripts for the modes and their slopes", "known_error": "In our only test on a metal, Sb, the slope was nearly twice the measured one, while in 14 insulators without moments, half of 62 measured slopes, all under 10 cm⁻¹ per GPa, were met within 0.4."}, "notes": ["A Grüneisen parameter is −d ln ν/d ln V, and a slope is that times the frequency over the bulk modulus, both at zero pressure and 0 K.", "In our tests, two codes' Grüneisen parameters differed by up to 0.15 for lines above 170 cm⁻¹, and mostly by up to 0.4 for those from 90 to 150, and none under 90 was compared. For a line near 90 cm⁻¹ that pressure softens fast, they were −5.9 and −4.4.", "In our tests on 20 non-magnetic metals in r²SCAN, 1.5 times the k-points along each axis changed the highest line's Grüneisen parameter by 3% or less in 18, and by 10 and 14% in the other two.", "The cell's angles change too, so the axes' changes needn't add up to the volume's.", "The k-points can move a metal's low modes far: in our tests a denser mesh raised one by half in one metal, and made a large imaginary one real in another.", "The values leave out spin–orbit coupling.", "The remaining notes are on the crystal's structure and ground state.", "r²SCAN puts Cu's and Ag's filled d levels too high, so such a compound's gap is typically 0.6 to 1.1 eV too narrow, and can close."], "caution": "Some of these results are doubtful; see the notes after them.", "structure": {"cell": {"a": 6.642, "b": 11.502, "c": 6.665, "beta": 109.64}, "sites": [["Cu", "4a", 0, 0.0819, 0], ["Cu", "4a", 0.0098, 0.2477, 0.4995], ["Sn", "4a", 0.0211, 0.4072, 0.0168], ["S", "4a", 0.371, 0.0904, 0.1171], ["S", "4a", 0.3756, 0.2606, 0.6352], ["S", "4a", 0.4062, 0.4155, 0.1353]], "relaxed_in": "r²SCAN", "starting_structure": "a measured one from the Crystallography Open Database"}, "values": {"highest_mode_slope_cm-1_per_GPa": 6.0, "highest_mode_gruneisen_parameter": 1.26, "least_gruneisen_parameter_of_modes_from_50_cm-1": -1.2, "modes": [{"frequency_cm-1": 57, "symmetry": "A″", "allowed_in": "Raman and infrared", "gruneisen_parameter": -1.2, "slope_cm-1_per_GPa": -0.9, "kinetic_energy_and_motion": "Cu 49%, Sn 30%, S 20%"}, {"frequency_cm-1": 59, "symmetry": "A′", "allowed_in": "Raman and infrared", "gruneisen_parameter": -0.9, "slope_cm-1_per_GPa": -0.7, "kinetic_energy_and_motion": "Cu 52%, Sn 28%, S 20%"}, {"frequency_cm-1": 67, "symmetry": "A′", "allowed_in": "Raman and infrared", "gruneisen_parameter": -0.7, "slope_cm-1_per_GPa": -0.6, "kinetic_energy_and_motion": "Cu 77%, S 18%"}, {"frequency_cm-1": 74, "symmetry": "A″", "allowed_in": "Raman and infrared", "gruneisen_parameter": -0.4, "slope_cm-1_per_GPa": -0.4, "kinetic_energy_and_motion": "Cu 64%, Sn 21%, S 16%"}, {"frequency_cm-1": 77, "symmetry": "A′", "allowed_in": "Raman and infrared", "gruneisen_parameter": -0.2, "slope_cm-1_per_GPa": -0.2, "kinetic_energy_and_motion": "Cu 50%, Sn 35%, S 15%"}, {"frequency_cm-1": 81, "symmetry": "A″", "allowed_in": "Raman and infrared", "gruneisen_parameter": 0.2, "slope_cm-1_per_GPa": 0.2, "kinetic_energy_and_motion": "Cu 65%, Sn 21%"}, {"frequency_cm-1": 88, "symmetry": "A′", "allowed_in": "Raman and infrared", "gruneisen_parameter": 0.9, "slope_cm-1_per_GPa": 1.1, "kinetic_energy_and_motion": "Cu 64%, Sn 26%"}, {"frequency_cm-1": 90, "symmetry": "A″", "allowed_in": "Raman and infrared", "gruneisen_parameter": 0.8, "slope_cm-1_per_GPa": 1.0, "kinetic_energy_and_motion": "Cu 67%, Sn 23%"}, {"frequency_cm-1": 95, "symmetry": "A″", "allowed_in": "Raman and infrared", "gruneisen_parameter": 0.7, "slope_cm-1_per_GPa": 0.8, "kinetic_energy_and_motion": "Cu 54%, Sn 35%"}, {"frequency_cm-1": 95, "symmetry": "A′", "allowed_in": "Raman and infrared", "gruneisen_parameter": 0.5, "slope_cm-1_per_GPa": 0.6, "kinetic_energy_and_motion": "Cu 56%, Sn 34%"}, {"frequency_cm-1": 128, "symmetry": "A′", "allowed_in": "Raman and infrared", "gruneisen_parameter": 2.6, "slope_cm-1_per_GPa": 4.4, "kinetic_energy_and_motion": "Cu 70%, Sn 25%"}, {"frequency_cm-1": 132, "symmetry": "A″", "allowed_in": "Raman and infrared", "gruneisen_parameter": 2.1, "slope_cm-1_per_GPa": 3.6, "kinetic_energy_and_motion": "Cu 49%, Sn 43%"}, {"frequency_cm-1": 142, "symmetry": "A′", "allowed_in": "Raman and infrared", "gruneisen_parameter": 1.9, "slope_cm-1_per_GPa": 3.7, "kinetic_energy_and_motion": "Cu 81%"}, {"frequency_cm-1": 143, "symmetry": "A″", "allowed_in": "Raman and infrared", "gruneisen_parameter": 2.3, "slope_cm-1_per_GPa": 4.3, "kinetic_energy_and_motion": "Cu 88%"}, {"frequency_cm-1": 145, "symmetry": "A″", "allowed_in": "Raman and infrared", "gruneisen_parameter": 2.0, "slope_cm-1_per_GPa": 3.8, "kinetic_energy_and_motion": "Cu 74%, Sn 21%"}, {"frequency_cm-1": 225, "symmetry": "A′", "allowed_in": "Raman and infrared", "gruneisen_parameter": 2.74, "slope_cm-1_per_GPa": 8.3, "kinetic_energy_and_motion": "S 79%; stretches Cu–S"}, {"frequency_cm-1": 226, "symmetry": "A″", "allowed_in": "Raman and infrared", "gruneisen_parameter": 2.82, "slope_cm-1_per_GPa": 8.6, "kinetic_energy_and_motion": "S 81%, Cu 15%; stretches Cu–S"}, {"frequency_cm-1": 233, "symmetry": "A′", "allowed_in": "Raman and infrared", "gruneisen_parameter": 2.59, "slope_cm-1_per_GPa": 8.1, "kinetic_energy_and_motion": "S 73%, Cu 23%; stretches Cu–S"}, {"frequency_cm-1": 245, "symmetry": "A″", "allowed_in": "Raman and infrared", "gruneisen_parameter": 2.28, "slope_cm-1_per_GPa": 7.5, "kinetic_energy_and_motion": "S 78%, Cu 15%; stretches Cu–S"}, {"frequency_cm-1": 249, "symmetry": "A′", "allowed_in": "Raman and infrared", "gruneisen_parameter": 2.33, "slope_cm-1_per_GPa": 7.8, "kinetic_energy_and_motion": "S 80%, Cu 16%; stretches Cu–S"}, {"frequency_cm-1": 267, "symmetry": "A′", "allowed_in": "Raman and infrared", "gruneisen_parameter": 2.25, "slope_cm-1_per_GPa": 8.0, "kinetic_energy_and_motion": "S 82%; stretches Cu–S"}, {"frequency_cm-1": 274, "symmetry": "A″", "allowed_in": "Raman and infrared", "gruneisen_parameter": 2.09, "slope_cm-1_per_GPa": 7.7, "kinetic_energy_and_motion": "S 87%; stretches Cu–S"}, {"frequency_cm-1": 275, "symmetry": "A′", "allowed_in": "Raman and infrared", "gruneisen_parameter": 1.84, "slope_cm-1_per_GPa": 6.8, "kinetic_energy_and_motion": "S 97%; stretches Cu–S"}, {"frequency_cm-1": 276, "symmetry": "A″", "allowed_in": "Raman and infrared", "gruneisen_parameter": 1.82, "slope_cm-1_per_GPa": 6.7, "kinetic_energy_and_motion": "S 95%; stretches Cu–S"}, {"frequency_cm-1": 280, "symmetry": "A″", "allowed_in": "Raman and infrared", "gruneisen_parameter": 1.79, "slope_cm-1_per_GPa": 6.7, "kinetic_energy_and_motion": "S 91%; stretches Sn–S and Cu–S"}, {"frequency_cm-1": 282, "symmetry": "A′", "allowed_in": "Raman and infrared", "gruneisen_parameter": 1.69, "slope_cm-1_per_GPa": 6.4, "kinetic_energy_and_motion": "S 92%; stretches Cu–S and Sn–S"}, {"frequency_cm-1": 292, "symmetry": "A′", "allowed_in": "Raman and infrared", "gruneisen_parameter": 1.61, "slope_cm-1_per_GPa": 6.3, "kinetic_energy_and_motion": "S 89%; stretches Sn–S"}, {"frequency_cm-1": 296, "symmetry": "A″", "allowed_in": "Raman and infrared", "gruneisen_parameter": 1.6, "slope_cm-1_per_GPa": 6.3, "kinetic_energy_and_motion": "S 87%; stretches Sn–S and Cu–S"}, {"frequency_cm-1": 304, "symmetry": "A″", "allowed_in": "Raman and infrared", "gruneisen_parameter": 1.75, "slope_cm-1_per_GPa": 7.1, "kinetic_energy_and_motion": "S 98%; stretches Cu–S"}, {"frequency_cm-1": 332, "symmetry": "A′", "allowed_in": "Raman and infrared", "gruneisen_parameter": 1.38, "slope_cm-1_per_GPa": 6.1, "kinetic_energy_and_motion": "S 87%; stretches Sn–S"}, {"frequency_cm-1": 334, "symmetry": "A″", "allowed_in": "Raman and infrared", "gruneisen_parameter": 1.36, "slope_cm-1_per_GPa": 6.1, "kinetic_energy_and_motion": "S 88%; stretches Sn–S"}, {"frequency_cm-1": 351, "symmetry": "A′", "allowed_in": "Raman and infrared", "gruneisen_parameter": 1.28, "slope_cm-1_per_GPa": 6.0, "kinetic_energy_and_motion": "S 80%, Sn 19%; stretches Sn–S"}, {"frequency_cm-1": 355, "symmetry": "A″", "allowed_in": "Raman and infrared", "gruneisen_parameter": 1.26, "slope_cm-1_per_GPa": 6.0, "kinetic_energy_and_motion": "S 81%, Sn 19%; stretches Sn–S"}], "bulk_modulus_GPa": 75, "percent_change_of_axes_for_1_percent_of_volume": {"a": 0.32, "b": 0.33, "c": 0.34}}, "ground_state": {"method": "r²SCAN", "program": "dft", "energy_above_hull_meV_per_atom": 19, "magnetic_order": "none"}, "notes_on_the_results": {"notes": ["If it's really a metal, free electrons largely hide the infrared lines.", "A separate calculation of its harmonic spectrum, by frozen waves, found no imaginary mode at its own wavevectors."]}, "run_times": {"this_property": ["r²SCAN relaxation in a fixed cell, 7 runs (12 atoms, 448 k-points): from 27 s (1 step) to 77 s (5 steps) on 16 vCPUs, summing to 5.0 min.", "r²SCAN DFPT Γ-point phonons with their ground state, 3 runs (12 atoms, 448 k-points): 72 min to 2.7 h each on 16 vCPUs, summing to 5.1 h.", "Together these used 83 vCPU-hours."]}}